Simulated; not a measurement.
{"formula": "Ca2Sn", "space_group": "Fm-3m", "property": "Mössbauer parameters", "of": {"nucleus": "119Sn"}, "method": {"name": "r²SCAN", "program": "dft", "known_error": "In our tests its isomer shifts missed 27 measured ones by 0.12 mm/s on average, and its splittings were typically a quarter off, and too large for tin(II)."}, "notes": ["The parameters are for atoms at rest. Velocities are for the γ ray of 23.87 keV.", "The isomer shift is against CaSnO₃ or SnO₂, from the density at the nucleus by a straight line that is fitted to the measured shifts of 27 sites. How well it ranks similar crystals hasn't been tested.", "The values leave out spin–orbit coupling.", "The remaining notes are on the crystal's structure and ground state.", "With spin–orbit coupling a gap in r²SCAN is usually too narrow, so it needn't be nearer the real one than the gap without."], "caution": "The crystal's structure or ground state is in some doubt; see the notes after the results.", "values": {"sites": {"Sn": {"isomer_shift_mm_per_s": 1.74, "quadrupole_splitting_mm_per_s": 0}}}, "structure": {"cell": {"a": 7.544}, "sites": [["Ca", "8c", 0.25, 0.25, 0.25], ["Sn", "4a", 0, 0, 0]], "relaxed_in": "r²SCAN", "starting_structure": "a calculated one from the Alexandria database"}, "ground_state": {"method": "r²SCAN", "program": "dft", "energy_above_hull_meV_per_atom": 12, "magnetic_order": "none"}, "notes_on_the_results": {"notes": ["By Löwdin's projections, Sn's valence shell holds 1.45 s and 3.93 p electrons. These counts move charge from anions to cations, so they compare only between sites with like neighbours, and to about 0.03 electron. In a few test crystals an s electron was worth about +3.6 mm/s of shift, and a p electron −0.4.", "The remaining notes are on the crystal's structure and ground state.", "The crystal lies 12 meV per atom above another structure of this formula, one from the Materials Project in space group Pnma.", "At its size, the gap in r²SCAN is typically 20 to 40% too narrow, by our tests, and can be under half the real one."]}, "run_times": {"this_property": ["r²SCAN single point with electric field gradients (3 atoms, 7×7×7 k-mesh): 3 s on 4 vCPUs (AMD EPYC).", "r²SCAN single point (3 atoms, 7×7×7 k-mesh): 4 s on 4 vCPUs (AMD EPYC).", "Together these used 28 vCPU-seconds."]}}